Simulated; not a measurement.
{"formula": "YMnPd6", "space_group": "P4/mmm", "property": "orbital make-up of the electronic states", "method": {"name": "r²SCAN, with Löwdin's projections of the states", "program": "our DFT code", "known_error": "In our tests on 61 crystals, our DFT code and VASP agreed within 0.05 eV on a centre and 1 point on a share nine times in ten, but another choice of orbitals often changes a share by 10 to 60% of itself, and typically moves a centre by 0.1 eV, or by 0.3 for an early metal's d and 0.7 for a metal's p."}, "notes": ["Our DFT code projects the states on free atoms' orbitals, made orthogonal by Löwdin's method, and our own script averages over energy, so counts and shares are approximate.", "A shell's centre is the mean energy of the middle 80% of its filled states, over all its element's atoms, and its marks are the means around their 10% and 90% points. Its count includes its share of the bonds, so a formally empty shell has one too.", "Energies are from the Fermi level, and states are counted down to −12 eV, or −17 for Y 4d. A shell may have gaps between its marks, so its centre is a mean and needn't be a level. Weight in a distant band can pull a mark far out, and the centre too.", "Densities of states are of both spins, and are converged to about 5%, except beside narrow peaks and in dips. Those at the Fermi level are averaged over about 0.1 eV, so beside a steep edge they take in its tail.", "The rest of the states lies in shells that aren't named, such as most elements' outer s, or in no orbital, as between the atoms. Most metals' empty p shells aren't projected on, so their neighbours' counts and shares take in part of that weight.", "The d shell of Y is wide enough to take in part of the neighbours' states, so its weight in the filled states and at the Fermi level can be too high.", "The remaining notes are on the crystal's structure and ground state.", "r²SCAN can give a metal moments that are too large, or that the real one lacks, and can choose the wrong order."], "structure": {"cell": {"a": 4.023, "c": 7.936}, "sites": [["Y", "1a", 0, 0, 0], ["Mn", "1b", 0, 0, 0.5], ["Pd", "1c", 0.5, 0.5, 0], ["Pd", "1d", 0.5, 0.5, 0.5], ["Pd", "4i", 0, 0.5, 0.2636]], "relaxed_in": "r²SCAN", "starting_structure": "a calculated one from the Alexandria database"}, "values": {"filled_shells": {"Y 4d": {"electrons_per_atom": 2.0, "centre_eV": -2.84, "lower_mark_eV": -4.5, "upper_mark_eV": -0.7}, "Mn 3d": {"electrons_per_atom": 5.4, "centre_eV": -3.0, "lower_mark_eV": -4.6, "upper_mark_eV": -1.2}, "Pd 4d": {"electrons_per_atom": 9.4, "centre_eV": -2.59, "lower_mark_eV": -4.3, "upper_mark_eV": -0.8}}, "states_at_the_fermi_level_per_eV_per_atom": 0.75, "mean_states_per_eV_per_atom_in_ranges_from_the_fermi_level": {"−1.5 to 0 eV": 1.28, "−0.3 to 0 eV": 0.96, "0 to 0.3 eV": 0.48, "0 to 1.5 eV": 0.23}, "shares_at_the_fermi_level_percent": {"Pd 4d": 68, "Y 4d": 8, "Mn 3d": 4, "the rest": 20}, "states_at_the_fermi_level_per_eV_per_atom_of_its_element": {"Y 4d": 0.5, "Mn 3d": 0.24, "Pd 4d": 0.68}}, "ground_state": {"method": "r²SCAN", "program": "our DFT code", "energy_above_hull_meV_per_atom": 23, "magnetic_order": "antiferromagnetic"}, "notes_on_the_results": {"notes": ["Within 1.5 eV of the Fermi level the density of states, per eV and atom and averaged over about 0.1 eV, is highest (2.03) at the lower end of that range. Within 1.5 eV of the Fermi level it is lowest (0.098) at +1.25 eV."]}, "run_times": {"this_property": ["Our DFT code, r²SCAN single point with density of states (16 atoms, 243 k-points, 1,280-point k-mesh for the density of states, spin-polarised): 43 s on 16 vCPUs (AMD EPYC)."]}}